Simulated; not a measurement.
{"formula": "Mn2NbTe3", "space_group": "P2_1/m", "property": "refractive index and optical absorption", "method": {"name": "r²SCAN+rVV10 by independent particles, moved to HSE06's gap, without excitons, local fields, phonons or spin–orbit coupling", "program": "dft", "known_error": "In our test on PbTe, whose gap spin–orbit coupling nearly closes, this method falsely made it a solar cell of 28% efficiency."}, "notes": ["Spin–orbit coupling, which is left out, may change the gap and this spectrum.", "The onsets share the error of HSE06's gap. In our tests on 44 magnetic insulators of 3d metals, HSE06 missed the measured gap, mostly an edge of absorption, by 0.7 eV on average, and was usually too wide.", "The remaining notes are on the crystal's structure and ground state.", "The ground state's band edges weren't searched for again with spin–orbit coupling, so its gap with that may be too wide. The ground state's two gaps alone don't show whether spin–orbit coupling has inverted the bands.", "r²SCAN+rVV10 can choose the wrong magnetic order, or give one to a crystal that really has none."], "caution": "Some of these results are doubtful; see the notes after them.", "values": {"refractive_index_at_long_wavelengths": 3.39, "electronic_permittivity": 11.5, "refractive_index_at_589_nm": 4.01, "refractive_index_at_589_nm_by_polarisation": {"at 20° from a": 3.34, "along b": 3.75, "at 35° from c": 4.89}, "birefringence_at_long_wavelengths": 0.881, "birefringence_at_589_nm": 1.549, "abbe_number": null, "onset_of_direct_absorption_at_1_per_μm_eV": 1.5, "onset_above_band_gap_eV": 0.56, "onset_of_direct_absorption_at_10_per_μm_eV": 1.55, "direct_absorption_at_589_nm_per_μm": 23, "efficiency_of_an_ideal_solar_cell_0.5_μm_thick_by_direct_absorption_percent": 18.2}, "structure": {"cell": {"a": 7.523, "b": 4.209, "c": 10.45, "beta": 104.65}, "sites": [["Mn", "2e", 0.0641, 0.25, 0.4255], ["Mn", "2e", 0.6113, 0.25, 0.0885], ["Nb", "2e", 0.1567, 0.25, 0.6909], ["Te", "2e", 0.5452, 0.25, 0.8205], ["Te", "2e", 0.7232, 0.25, 0.4803], ["Te", "2e", 0.9777, 0.25, 0.1638]], "relaxed_in": "r²SCAN+rVV10", "starting_structure": "a calculated one from the Alexandria database"}, "ground_state": {"method": "r²SCAN+rVV10", "program": "dft", "energy_above_hull_meV_per_atom": 93, "magnetic_order": "antiferromagnetic"}, "notes_on_the_results": {"notes": ["Spin–orbit coupling takes much of r²SCAN+rVV10's gap, so this spectrum, which lacks it, may be far from the real one.", "Every transition is moved up by 0.89 eV, which makes the least direct gap 1.32 eV, as in HSE06. The band gap in HSE06 is 0.93 eV, and without phonons nothing is absorbed between the two.", "The transition across r²SCAN+rVV10's least direct gap is weak: its Kane energy 2|p|²/m is 0.03 eV, as a mean over polarisations. The first transition at that point whose mean Kane energy is 1 eV or more lies 0.22 eV higher.", "Some polarisation reaches 1 per μm at 1.48 eV, and at 1.70 eV all of them do, a spread of 0.21 eV. The first polarisation lies along b and the last nearly perpendicular to the bc plane, 90° apart.", "Up to 8 eV, the mean ε₂, smoothed by 0.1 eV, has peaks of 8.7 at 1.7 eV, 10 at 4.4 eV and 8.0 at 6.4 eV.", "Light of 589 nm lies above the direct gap, so the index there is the real part of a complex one, which we haven't tested and which can change fast with the wavelength. The mean index doesn't rise from 656 nm to 486, where it is 3.50 and 3.49, so it has no Abbe number.", "Sunlight (AM1.5G) offers 51.6 mA/cm² above the band gap of 0.93 eV, of which a film 500 nm thick on a mirror, with no reflection at its front, absorbs 31.1 by direct transitions. With only the radiative loss of a perfect absorber with that gap, a film's efficiency would be 18.2%. With so indirect a gap a real film also absorbs with a phonon's help, as silicon does, and could be far more efficient. That is as uncertain as the absorption near the edge.", "The shift exceeds the gap that it corrects, so the strength of the absorption near the edge is uncertain. Where that absorption is strong, the index is uncertain too, even at long wavelengths. In a magnet one shift for all transitions is crude, and those within an ion's own shell, which colour many such crystals, are missing. Local fields would lower the index and the absorption most for light polarised perpendicular to its layers. In our tests on four layered semiconductors, that index less the one within the layers was 0.2 to 0.6 too high, so a large birefringence may be half the real one, and a small one many times too small or of the wrong sign. If p, d or f levels of Te form a band edge, spin–orbit coupling mixes them, which can brighten a weak or forbidden transition, though not one that parity forbids, and can shrink the spread between polarisations.", "HSE06 can hold up moments and open a false gap in a compound of a 4d or 5d metal that is really a metal, as many ruthenates and molybdates are.", "The remaining notes are on the crystal's structure and ground state.", "Calculated moments can open a gap as narrow as this crystal's in one that is really a metal, as r²SCAN's do in TaSe₂, though a real gap may also be wider."]}, "run_times": {"this_property": ["HSE06 single point with band energies, 2 runs (24 atoms, 15 k-points, bands at 10 k-points, spin-polarised): 2.4 to 2.5 min each on 32 vCPUs (Intel Xeon).", "PBEsol+U single point, 5 runs (24 atoms, 6 k-points, spin-polarised): 19 to 38 s each on 4 vCPUs (Intel Xeon), summing to 2.1 min.", "PBEsol+U search for the lowest filling of the orbitals (24 atoms, 6 k-points, spin-polarised, light settings): 68 s on 4 vCPUs (Intel Xeon).", "r²SCAN+rVV10 single point with independent-particle optics (24 atoms, 60 k-points, 30-point k-mesh for the optics, 357 bands, k·p interpolation between the k-points, spin-polarised): 6.5 min on 16 vCPUs (Intel Xeon).", "r²SCAN+rVV10 single point with independent-particle optics (24 atoms, 60 k-points, 1 k-point for the optics, 91 empty bands, spin-polarised): 95 s on 16 vCPUs (AMD EPYC).", "Together these used 5.0 vCPU-hours."]}}